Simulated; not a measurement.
{"formula": "MnInBr2Cl", "space_group": "P2_1/m", "property": "Bader charges", "method": {"name": "r²SCAN+U+rVV10 (U = 1.7 eV on Mn), with Bader's analysis of the density", "program": "our DFT code", "known_error": "In our tests on over 100 crystals, our DFT code's and VASP's mean charges of an element differed by 0.01 e in the median, and by about 0.3 e at most, in perchlorates, where our DFT code's match a calculation with all the electrons."}, "notes": ["A Bader charge is not an oxidation state: in a salt it's usually smaller, and in an alloy it also counts how the atoms share the space.", "Our own script averages the atoms' charges, and gives any maximum of the density on a bond between two like atoms of a non-metal or metalloid to those atoms.", "The remaining notes are on the crystal's structure and ground state.", "In our tests on five chlorides and bromides, the gap in r²SCAN with a U was up to 1.5 eV too narrow.", "r²SCAN+U+rVV10 can choose the wrong magnetic order, or give one to a crystal that really has none."], "structure": {"cell": {"a": 8.622, "b": 3.933, "c": 8.91, "beta": 104.28}, "sites": [["Mn", "2e", 0.1761, 0.25, 0.1399], ["In", "2e", 0.6434, 0.25, 0.3251], ["Br", "2e", 0.0322, 0.25, 0.8266], ["Br", "2e", 0.6328, 0.25, 0.9106], ["Cl", "2e", 0.3207, 0.25, 0.4166]], "relaxed_in": "r²SCAN+U+rVV10 (U = 1.7 eV on Mn)", "starting_structure": "a calculated one from the Alexandria database"}, "values": {"mean_charges_e": {"Mn": 1.37, "In": 0.77, "Br": -0.7, "Cl": -0.75}, "mean_basin_volumes_Å3": {"Mn": 12.1, "In": 31.0, "Br": 34.1, "Cl": 29.7}}, "ground_state": {"method": "r²SCAN+U+rVV10", "program": "our DFT code", "energy_above_hull_meV_per_atom": 45, "magnetic_order": "antiferromagnetic"}, "notes_on_the_results": {"notes": ["The basins leave out 4% of the cell, where the density is under 0.001 electrons per bohr³."]}, "run_times": {"this_property": ["Our DFT code, r²SCAN+U+rVV10 single point with Bader charges (20 atoms, 80 k-points, spin-polarised): 70 s on 16 vCPUs (Intel Xeon)."]}}